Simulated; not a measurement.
{"material": "amorphous In₀.₇Ga₀.₃O₁.₅ on GaN", "family": "amorphous insulators on GaN and silicon carbide", "design": {"channel": "GaN", "host": "In", "guest": "Ga", "share": 0.3, "nitrogen": 0}, "what": "one cell of amorphous In₀.₇Ga₀.₃O₁.₅", "formula": "Ga15In35O75", "method": "Quenched from the melt with the learned potential PET-MAD, which also gave the vibrations, and relaxed with its cell in r²SCAN (our DFT code). The gap with vibrations is from one snapshot, so its difference from the gap at rest is noisy. A gap is at Γ. It passes over one filled level for every 20 anions, and up to as many empty ones that are spread over fewer than ten atoms. The optical permittivity is from r²SCAN in VASP.", "check_against_measurements": {"summary": "Barriers for holes were compared with 18 photoemission values from three groups, mostly of simple oxides on GaN. A change of insulator within one group's values was 0.63 eV off, against 1.03 eV for predicting no change, but among the metal oxides alone it was hardly better than predicting no change. Barriers for electrons failed the same check (1.6 eV off, no better than no change), and oxynitrides, the interface's own dipole and the other properties are unchecked.", "properties": {"barrier for holes": {"bar": "missed, with an error in a change of 0.63 eV, where 0.5 was allowed and predicting no change gives 1.03", "least_change_taken_as_resolved": "0.65 eV"}}, "failed": {"barrier for electrons": "an error in a change of 1.63 eV, against a bar of 0.50 and 1.60 for predicting no change"}}, "known_limit": "Against 12 measured cases on GaN and SiC, ten of this method's conduction edges were within about 0.8 eV, as often high as low. MgO's was about 3 eV too low, and that of an oxide of Al and Ti 1.5 eV too high. So a change in the barrier for electrons between insulators was no better than predicting none.", "caveats": ["By our own rule, a cell is partly crystallised if its cations' strongest Bragg peak is over half a perfect crystal's. Glassy ones have 0.15 to 0.4 of it, and some lie between.", "The hybrid's gaps of these glasses can miss those of real films by about 2 eV either way. Silica's is 9.9 eV against a measured 8.9 (Afanas'ev and Stesmans, 2000), and MgO's barriers on GaN are 2.3 eV for holes and 0.1 for electrons, against a measured 1.2 and 2.8 (Supardan and colleagues, 2019)."], "quench_ps": 13.8, "partly_crystallised": false, "density_g_cm3": 6.107, "optical_permittivity_zz": 4.164, "gap_ev": {"r2scan": 1.424, "hse06": 2.42, "dielectric_dependent_pbe0": 3.052, "dielectric_dependent_pbe0_with_vibrations": 2.827}, "cations": {"Ga": {"anions_around": 4.333, "median_bond_angstrom": 1.884}, "In": {"anions_around": 5.314, "median_bond_angstrom": 2.134}}, "largest_force_left_ev_angstrom": 0.039, "structure_from_learned_potential": {"lattice_angstrom": [[11.947, 0.0, 0.0], [0.0, 11.947, 0.0], [0.0, 0.0, 11.947]], "sites_fractional": [["In", 0.1647, 0.4669, 0.427], ["O", 0.9477, 0.6654, 0.7943], ["O", 0.9445, 0.1859, 0.5869], ["O", 0.6318, 0.0463, 0.9361], ["In", 0.9995, 0.3376, 0.6368], ["Ga", 0.3699, 0.5781, 0.0561], ["O", 0.1037, 0.9989, 0.5291], ["In", 0.5802, 0.0517, 0.1049], ["In", 0.5951, 0.5052, 0.2372], ["In", 0.5502, 0.825, 0.6358], ["In", 0.5054, 0.3364, 0.7405], ["O", 0.2129, 0.7293, 0.8502], ["O", 0.3125, 0.1237, 0.1785], ["O", 0.4958, 0.1689, 0.6972], ["O", 0.5306, 0.6706, 0.5424], ["In", 0.7035, 0.2542, 0.2898], ["In", 0.7137, 0.7815, 0.1884], ["O", 0.0043, 0.4308, 0.4856], ["Ga", 0.7488, 0.367, 0.7991], ["In", 0.2588, 0.3147, 0.9552], ["O", 0.7966, 0.3131, 0.4334], ["In", 0.0476, 0.9918, 0.9977], ["O", 0.3341, 0.0869, 0.4657], ["O", 0.6249, 0.4724, 0.7859], ["O", 0.7386, 0.8415, 0.3621], ["O", 0.8377, 0.1794, 0.1889], ["O", 0.6248, 0.696, 0.7533], ["In", 0.8215, 0.7443, 0.7068], ["O", 0.6338, 0.154, 0.4227], ["O", 0.9591, 0.3902, 0.1607], ["In", 0.9267, 0.3738, 0.3321], ["O", 0.8945, 0.7054, 0.5381], ["O", 0.718, 0.5476, 0.5563], ["In", 0.102, 0.4737, 0.1075], ["O", 0.3032, 0.8034, 0.4002], ["O", 0.1444, 0.2801, 0.725], ["O", 0.597, 0.7753, 0.0436], ["O", 0.6236, 0.4877, 0.0625], ["O", 0.0584, 0.2486, 0.3454], ["Ga", 0.8433, 0.0374, 0.1307], ["In", 0.2526, 0.438, 0.6996], ["O", 0.442, 0.808, 0.8872], ["O", 0.2214, 0.3356, 0.133], ["In", 0.8157, 0.5028, 0.0777], ["In", 0.0082, 0.1108, 0.4411], ["In", 0.2488, 0.6739, 0.2915], ["In", 0.1011, 0.9333, 0.6874], ["Ga", 0.3584, 0.7113, 0.7958], ["Ga", 0.6079, 0.107, 0.7912], ["In", 0.6038, 0.3201, 0.0157], ["O", 0.7946, 0.3478, 0.9693], ["O", 0.104, 0.5165, 0.7502], ["O", 0.7179, 0.9552, 0.1521], ["O", 0.7189, 0.819, 0.5825], ["O", 0.7866, 0.8476, 0.8595], ["O", 0.4206, 0.498, 0.18], ["Ga", 0.3721, 0.3482, 0.1732], ["O", 0.5934, 0.2195, 0.1577], ["O", 0.1629, 0.6357, 0.4712], ["In", 0.6131, 0.8753, 0.8872], ["Ga", 0.4437, 0.8163, 0.0416], ["O", 0.4246, 0.3122, 0.0329], ["O", 0.5219, 0.0071, 0.2663], ["O", 0.9544, 0.935, 0.1521], ["O", 0.438, 0.9707, 0.0471], ["Ga", 0.0981, 0.6747, 0.7626], ["Ga", 0.5915, 0.5695, 0.6545], ["O", 0.08, 0.359, 0.9499], ["Ga", 0.0428, 0.7175, 0.5055], ["In", 0.6361, 0.9806, 0.3947], ["O", 0.9006, 0.3981, 0.7702], ["O", 0.1324, 0.766, 0.197], ["O", 0.2075, 0.9336, 0.0345], ["O", 0.0524, 0.0458, 0.8186], ["In", 0.9295, 0.2536, 0.0395], ["O", 0.6325, 0.661, 0.2913], ["In", 0.6048, 0.6036, 0.9172], ["O", 0.0645, 0.15, 0.0743], ["In", 0.4235, 0.4186, 0.4476], ["Ga", 0.3056, 0.0484, 0.0405], ["O", 0.3513, 0.3628, 0.815], ["In", 0.4241, 0.1316, 0.3261], ["In", 0.1521, 0.1817, 0.216], ["O", 0.7591, 0.4241, 0.2347], ["O", 0.0115, 0.8302, 0.3978], ["In", 0.8908, 0.7188, 0.9636], ["O", 0.2187, 0.5731, 0.0293], ["Ga", 0.6862, 0.4028, 0.513], ["Ga", 0.0037, 0.4698, 0.8649], ["O", 0.1156, 0.7671, 0.6392], ["Ga", 0.0492, 0.8801, 0.2562], ["O", 0.5158, 0.9457, 0.514], ["In", 0.7692, 0.1682, 0.5585], ["O", 0.2711, 0.3857, 0.534], ["O", 0.3741, 0.8088, 0.6631], ["O", 0.2597, 0.1444, 0.9227], ["O", 0.1184, 0.0184, 0.3032], ["In", 0.6911, 0.6897, 0.4534], ["O", 0.3513, 0.7246, 0.1203], ["O", 0.551, 0.9619, 0.7462], ["In", 0.2323, 0.9541, 0.4246], ["O", 0.6268, 0.2641, 0.852], ["O", 0.1483, 0.5259, 0.268], ["O", 0.8801, 0.073, 0.9765], ["O", 0.4332, 0.5903, 0.9184], ["In", 0.3415, 0.6874, 0.5352], ["O", 0.0269, 0.8215, 0.9545], ["O", 0.9207, 0.907, 0.6729], ["O", 0.8403, 0.0443, 0.4416], ["Ga", 0.1798, 0.1416, 0.7853], ["O", 0.9806, 0.5533, 0.9942], ["O", 0.2534, 0.0309, 0.7077], ["In", 0.8627, 0.0067, 0.8097], ["O", 0.3851, 0.3002, 0.3183], ["O", 0.3533, 0.5695, 0.3983], ["O", 0.8377, 0.6793, 0.1304], ["O", 0.7475, 0.0976, 0.7205], ["In", 0.8675, 0.8821, 0.4955], ["O", 0.7726, 0.5954, 0.9258], ["In", 0.4093, 0.0346, 0.6259], ["In", 0.1769, 0.7556, 0.0244], ["O", 0.5178, 0.4348, 0.596], ["O", 0.5888, 0.4016, 0.3843], ["O", 0.3399, 0.5924, 0.6892], ["O", 0.714, 0.3174, 0.6428]]}, "structure_after_r2scan": {"lattice_angstrom": [[12.021, 0.188, -0.117], [0.188, 12.08, 0.129], [-0.117, 0.129, 11.735]], "sites_fractional": [["In", 0.1523, 0.4598, 0.4238], ["O", 0.9549, 0.6623, 0.7987], ["O", 0.9425, 0.1832, 0.5897], ["O", 0.6271, 0.0455, 0.9378], ["In", 0.9982, 0.3315, 0.6389], ["Ga", 0.3671, 0.5798, 0.0531], ["O", 0.0979, 0.9926, 0.5332], ["In", 0.5747, 0.0547, 0.1062], ["In", 0.5961, 0.511, 0.2353], ["In", 0.552, 0.8263, 0.6344], ["In", 0.5084, 0.3365, 0.7341], ["O", 0.2131, 0.7381, 0.8464], ["O", 0.3102, 0.1172, 0.1861], ["O", 0.4937, 0.1707, 0.6944], ["O", 0.5368, 0.6755, 0.5402], ["In", 0.6985, 0.2546, 0.2911], ["In", 0.7176, 0.7823, 0.1902], ["O", 0.9968, 0.4269, 0.484], ["Ga", 0.7504, 0.3672, 0.7998], ["In", 0.2607, 0.3126, 0.9478], ["O", 0.7951, 0.3092, 0.4342], ["In", 0.0447, 0.995, 0.001], ["O", 0.325, 0.0871, 0.4715], ["O", 0.6256, 0.473, 0.7883], ["O", 0.7411, 0.8417, 0.3632], ["O", 0.8338, 0.1759, 0.1914], ["O", 0.6264, 0.6949, 0.752], ["In", 0.8222, 0.7423, 0.7133], ["O", 0.6321, 0.1554, 0.4269], ["O", 0.9618, 0.3856, 0.1573], ["In", 0.9204, 0.37, 0.3291], ["O", 0.895, 0.7015, 0.5396], ["O", 0.7209, 0.5437, 0.5565], ["In", 0.105, 0.4686, 0.1016], ["O", 0.2933, 0.8027, 0.3999], ["O", 0.1477, 0.2761, 0.7217], ["O", 0.5969, 0.7743, 0.0482], ["O", 0.6231, 0.4891, 0.0595], ["O", 0.0556, 0.246, 0.3474], ["Ga", 0.8367, 0.0362, 0.1299], ["In", 0.2549, 0.4444, 0.6943], ["O", 0.4432, 0.8104, 0.8871], ["O", 0.2243, 0.3306, 0.1328], ["In", 0.8173, 0.5043, 0.0772], ["In", 0.004, 0.1085, 0.4419], ["In", 0.2461, 0.6697, 0.2916], ["In", 0.1043, 0.9258, 0.6952], ["Ga", 0.3598, 0.715, 0.7956], ["Ga", 0.6072, 0.1073, 0.7905], ["In", 0.6, 0.3252, 0.0116], ["O", 0.7922, 0.3509, 0.9672], ["O", 0.1063, 0.5191, 0.7438], ["O", 0.7152, 0.955, 0.1512], ["O", 0.7211, 0.8213, 0.5849], ["O", 0.7849, 0.8467, 0.8631], ["O", 0.4226, 0.494, 0.1769], ["Ga", 0.3734, 0.3475, 0.1724], ["O", 0.5953, 0.2205, 0.1539], ["O", 0.1608, 0.6262, 0.4663], ["In", 0.6122, 0.877, 0.8923], ["Ga", 0.4433, 0.8161, 0.044], ["O", 0.4238, 0.3122, 0.0303], ["O", 0.5251, 0.0128, 0.2704], ["O", 0.9522, 0.9367, 0.1522], ["O", 0.4366, 0.9683, 0.0512], ["Ga", 0.1034, 0.6733, 0.7597], ["Ga", 0.5953, 0.5697, 0.6529], ["O", 0.0912, 0.3702, 0.9425], ["Ga", 0.0429, 0.7116, 0.5025], ["In", 0.6421, 0.9827, 0.4003], ["O", 0.9009, 0.4008, 0.7687], ["O", 0.1299, 0.766, 0.1971], ["O", 0.2053, 0.9345, 0.0379], ["O", 0.052, 0.0448, 0.8187], ["In", 0.9202, 0.251, 0.0445], ["O", 0.6401, 0.6602, 0.2918], ["In", 0.6044, 0.6069, 0.916], ["O", 0.0622, 0.1539, 0.0714], ["In", 0.4229, 0.4242, 0.44], ["Ga", 0.3026, 0.0452, 0.0461], ["O", 0.3559, 0.3636, 0.8092], ["In", 0.4228, 0.1289, 0.3371], ["In", 0.1515, 0.1826, 0.2168], ["O", 0.7613, 0.4242, 0.2342], ["O", 0.0077, 0.8271, 0.3971], ["In", 0.8952, 0.7193, 0.9698], ["O", 0.2164, 0.5786, 0.0291], ["Ga", 0.6867, 0.4035, 0.5112], ["Ga", 0.0028, 0.4788, 0.8588], ["O", 0.1167, 0.7646, 0.6338], ["Ga", 0.0508, 0.8811, 0.258], ["O", 0.515, 0.9522, 0.5125], ["In", 0.7684, 0.1683, 0.5601], ["O", 0.2746, 0.3909, 0.5285], ["O", 0.3774, 0.8106, 0.6603], ["O", 0.2603, 0.143, 0.9241], ["O", 0.1142, 0.018, 0.3037], ["In", 0.7002, 0.6906, 0.456], ["O", 0.3511, 0.724, 0.1183], ["O", 0.5507, 0.963, 0.7455], ["In", 0.2297, 0.954, 0.4309], ["O", 0.6286, 0.2623, 0.8507], ["O", 0.1566, 0.5202, 0.2621], ["O", 0.8751, 0.0748, 0.9754], ["O", 0.4322, 0.5958, 0.9151], ["In", 0.3486, 0.6895, 0.5325], ["O", 0.0238, 0.8267, 0.9533], ["O", 0.9238, 0.8995, 0.6792], ["O", 0.8378, 0.0424, 0.4439], ["Ga", 0.1777, 0.1366, 0.7853], ["O", 0.9783, 0.5518, 0.9957], ["O", 0.2528, 0.0246, 0.712], ["In", 0.863, 0.0003, 0.8109], ["O", 0.3907, 0.298, 0.3204], ["O", 0.3687, 0.5819, 0.3922], ["O", 0.8416, 0.6779, 0.1364], ["O", 0.7447, 0.0926, 0.7202], ["In", 0.8709, 0.8804, 0.4994], ["O", 0.7727, 0.6038, 0.9269], ["In", 0.408, 0.0342, 0.6325], ["In", 0.1774, 0.7594, 0.0238], ["O", 0.5184, 0.4412, 0.5916], ["O", 0.5893, 0.402, 0.3801], ["O", 0.3363, 0.598, 0.6882], ["O", 0.713, 0.317, 0.6448]]}, "run_times": ["r²SCAN and HSE06 on the channel's crystal in our DFT code (4 atoms): 11 s on 16 vCPUs (Intel Xeon).", "melt, quench and vibrations of the glass with PET-MAD, 6 runs (125 atoms): 2,490 to 2,664 s each on 4 vCPUs (AMD EPYC).", "r²SCAN relaxation of the glass in our DFT code, 6 runs (125 atoms): 213 to 1,083 s each on 16 vCPUs (AMD EPYC, Intel Xeon).", "levels of the glass in our DFT code, once with HSE06 and twice with dielectric-dependent PBE0, 6 runs (125 atoms): 393 to 873 s each on 16 vCPUs (AMD EPYC, Intel Xeon).", "melt and quench of the insulator on the channel with PET-MAD, 10 runs (302 atoms): 682 to 2,170 s each on 16 vCPUs (AMD EPYC, Intel Xeon).", "r²SCAN relaxation of the stack in our DFT code, 10 runs (392 atoms): 520 to 2,095 s each on 16 vCPUs (AMD EPYC, Intel Xeon)."]}